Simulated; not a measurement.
{"formula": "InSb", "space_group": "P6_3mc", "property": "phonon-limited carrier mobility", "of": {"carriers": "holes"}, "method": {"name": "An attempt at the Boltzmann equation with all phonons and electron–phonon matrix elements in PBEsol at the structure given", "program": "ABINIT 10.8.3"}, "notes": ["The remaining notes are on the crystal's structure and ground state.", "A real form can lie above another if it is made at high pressure or temperature. DFT can also misrank two forms, as r²SCAN puts rutile above anatase, and hcp Co above bcc.", "With spin–orbit coupling a gap in r²SCAN+rVV10 is usually too narrow, so it needn't be nearer the real one than the gap without."], "caution": "Some of these results are doubtful; see the notes after them.", "structure": {"cell": {"a": 4.598, "c": 7.575}, "sites": [["In", "2b", "1/3", "2/3", 0], ["Sb", "2b", "1/3", "2/3", 0.3738]], "relaxed_in": "r²SCAN+rVV10", "starting_structure": "a calculated one from the Materials Project"}, "values": {"drift_mobility_300K_cm2_per_V_s": null}, "ground_state": {"method": "r²SCAN+rVV10", "program": "our DFT code", "energy_above_hull_meV_per_atom": 9, "magnetic_order": "none"}, "notes_on_the_results": {"notes": ["No value is given, since we calculate the scattering in PBEsol, in which this crystal's valence and conduction bands overlap or lie under 0.1 eV apart, or else meet once spin–orbit coupling is added.", "The remaining notes are on the crystal's structure and ground state.", "The crystal lies 9 meV per atom above another structure of this formula, a measured one (COD 1538815) in space group F-43m.", "In r²SCAN+rVV10, a gap as narrow as this crystal's is often half the real one, or less."], "on_the_method": {"known_error": "It leaves out defects, dopants, polarons and two-phonon scattering, and our tests, in which ten mobilities came out 0.7 to 3.2 times those measured, had no run that failed a check, as this one did."}}, "run_times": {"this_property": ["ABINIT, PBEsol search for band valleys with its ground state (4 atoms): 34 s on 32 vCPUs (Intel Xeon)."]}}